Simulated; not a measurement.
{"subject": "A step of wet etching: the Ga–N bond of Ga(OH)₂(H₂O)–NHGa(OH)₂(H₂O), attacked in water by HF, with 3 further water molecules", "context": "The cluster is a free molecule that stands for one site of GaN, with no lattice to hold it. A metal starts with at most four neighbours here, fewer than it has in many solids, and so may react far more easily than its film. Its levels include its uptake of water, which is taken to be fast, so they aren't like for like with a nonmetal's. It can take up only the case's own few waters, which it shares with any second metal, so it may still have too few. The etchant is met in dilute HF. Clusters and etchants are crossed systematically, so this needn't be a workable etch, and one step's rate isn't a film's etch rate.", "cluster_smiles": "[OH][Ga]([OH])(<-[OH2])[NH:2][Ga:1]([OH])([OH])<-[OH2]", "etchant_smiles": "[FH:3]", "numbered_atoms": "1 is the centre, 2 leaves it, and 3 or an atom like it attacks. Protons on N, O, S and halogens are free to move, so the names are of the starting forms.", "total_charge": 0, "method": {"search": "A learned potential (OrbMol-v2), with a correction for the solvent that we fitted to DFT, searched at random for the complexes, intermediates and saddles, with protons passing directly or by way of the other molecules. It kept only paths on which the named etchant breaks the named bond, though a water may bind the centre too, and which leave the cluster's other bonds whole. So an attack by another of the molecules, on another bond or on a capping group may be faster. It also left out structures with a further bridge to a metal, which can be much lower. Most of that search ran on a quicker network that we taught to copy the potential, which then refined the lowest. A second search tried more of the waters on each metal, and other ways of sharing them and their protons, at the minima and saddles of the likelier paths, and a third did so again at those that then seemed to decide the barrier. DFT converged those that seemed clearly lower, and ωB97M-V chose among them. B3LYP-D4 binds each of a metal's ligands about 10 kJ/mol more weakly than ωB97M-V. That, and its liking for H₃O⁺, were then allowed for in choosing those forms, the paths and the side wells. All structures are closed shells, so no path by way of radicals, or of the solid's own electrons and holes, was searched.", "structures_and_vibrations": "B3LYP-D4 in PySCF, in a C-PCM continuum of water with SMD's radii (but at least 2 Å for metals), then converged the lowest candidates, followed each saddle downhill to both its ends by relaxations in short steps, and gave the vibrations, by differences of its forces. Its basis is def2-SVP on H to F, and def2-TZVP on heavier atoms without the main groups' f functions, with diffuse functions on N, chalcogens and halogens. Every structure, vibration and energy here is from DFT or beyond. ", "energies": "Final energies are single points by PySCF, in the def2-TZVPD basis with density fitting, in SMD's continuum of water at 25 °C, with SMD18's radii for Br and I and at least 2 Å for each metal. Elements past Kr have def2's scalar-relativistic core potentials, and there is no other relativity, no spin–orbit coupling and no counterpoise correction. The second continuum is C-PCM, with 1.2 times the van der Waals radii (1.32 Å for H, and at least 2.4 Å for metals) and no surface tensions. The values in a vacuum are on the same structures. There most ions with two or more negative charges don't bind their last electrons, which only the basis holds in. CCSD(T) is a composite estimate of its basis limit in a vacuum, with ωB97M-V's solvation energy added: Hartree–Fock in quadruple zeta, MP2's correlation extrapolated from triple and quadruple zeta (both by PySCF), and Psi4's DLPNO-CCSD(T) less its local MP2 in triple zeta, with its normal cut-offs, but for a tight one on pairs and looser ones on triples. The bases are jun-cc-pV(n+d)Z for H, B to F and Al to Cl, cc-pwCVnZ for the d block, and aug-cc-pwCVnZ less its highest diffuse shell for the heavier p block, with core potentials from Cu on. The d block's outer cores and the heavier p block's d shells are correlated, and other cores are frozen. On 14 small reactions of ours, the local approximation was 0.014 eV (0.6% of their mean size) from canonical CCSD(T) on average, and at most 0.04 eV (3%), and bound every complex a little too weakly.", "charges_and_bond_orders": "Charges, Wiberg's bond orders (both in intrinsic atomic orbitals) and frontier levels are ωB97M-V's in SMD. Atoms are numbered by their lines in that point's own structure, and angles are in degrees.", "free_energies": "A free energy adds to each method's energy the zero-point and thermal terms of a rigid rotor and harmonic oscillator, with Grimme's free-rotor entropy for soft modes, at 1 mol/L. Each state is the lowest arrangement that was found for it, with no symmetry number or entropy of conformers, so values are for one bond. Changes of conformer and of hydrogen bonds, the moves of protons away from an intermediate's centre or within the reactants' and products' complexes, and a metal's uptake of water are all taken to be fast.", "barriers_and_rates": "The barrier is the largest rise in free energy along the path, from the separate reactants, their complex, or any intermediate that is reached before that rise's top. B3LYP-D4, with estimated thermal terms, judges which minima off the path are so reached. But where such a minimum seemed deep enough to raise the barrier, and its way in lay within about 30 kJ/mol of that top, ωB97M-V at 25 °C settles it for all methods. Every method's barrier is along the path that is lowest by ωB97M-V, which needn't be its own lowest. Rates are Eyring's, with no tunnelling or recrossing. The continuum is that of pure water at 25 °C at every temperature, which is a rough stand-in for a hot or concentrated bath, and its own entropy is counted in the energy. Bringing molecules together costs a gas's entropy here, so a barrier from the separate reactants probably grows too fast with temperature, by roughly 15 kJ/mol in 100 K, and these rates give no reliable activation energy."}, "known_errors": "These calculations missed their check against measurements, in every method. On 31 measured rates of molecules in water, ωB97M-V's barriers are 13 kJ/mol (17%) off on average, which is over a hundredfold in rate. It orders 49 of 53 clearly different pairs of molecules' rates rightly, but its differences are about as far off as the measured ones are large. Against 19 etch rates of Si, Ge and their compounds, each taken as one site's barrier, it's 27 kJ/mol (30%) off, and orders only 16 of 21 clear pairs rightly, so it doesn't predict selectivities. Its 22 activation energies are 30 kJ/mol (51%) too low on average. No molecule tested an oxidation, fluoride's attack on Si, or any bond of Si or Ge but Si–O, and nothing tested HfO₂, ZrO₂, a low-k film or any III–V compound but AlN. For metals, ωB97M-V's barriers are 15 kJ/mol (29%) too low on average for eight exchanges on dissolved Al and Ga. Against nine etch rates of metals' oxides they are 44 (54%) too low, and order only 8 of 14 clear pairs rightly. In our own tests, three new searches in place of the one, with an earlier and less thorough way of following them up, moved 102 barriers by 4 kJ/mol (6%) on average, 13 of them by over 10, and by at most 26. Converging and vibrating the structures again in a triple-zeta basis on every atom moved 21 smaller cases' barriers by 1.2 kJ/mol (1.4%) on average, and by at most 4. The forces leave out the grid's response. Adding it, on a finer grid, moved 34 structures' free energies by 0.3 kJ/mol on average (0.4% of a typical barrier), and by at most 3.", "separate_reactants": {"about": "The zero of every level is the cluster alone at 1 mol/L, and the etchant together with its waters at 1 mol/L, each in the continuum. The cluster's form has NH₂(Ga)(Ga) and OH(Ga) in place of the named form's NH(Ga)(Ga) and OH₂(Ga), since none was found that is clearly lower by ωB97M-V. Its metal has taken up no more water there, so the other levels include any that it then binds.", "cluster": {"centre": "Ga6", "centre's_charge": 1.39, "centre's_neighbours": [{"atoms": "Ga6–N5", "group": "NH₂(Ga), which leaves", "length_ang": 1.963, "bond_order": 0.54, "charge": -0.96, "hydrogen_bonds_accepted": 0}, {"atoms": "Ga6–O7", "group": "OH₂", "length_ang": 1.975, "bond_order": 0.42, "charge": -0.71, "hydrogen_bonds_accepted": 0, "angle_from_the_leaving_atom": 96}, {"atoms": "Ga6–O8", "group": "OH", "length_ang": 1.833, "bond_order": 0.71, "charge": -0.95, "hydrogen_bonds_accepted": 0, "angle_from_the_leaving_atom": 109}, {"atoms": "Ga6–O9", "group": "OH", "length_ang": 1.825, "bond_order": 0.74, "charge": -0.92, "hydrogen_bonds_accepted": 0, "angle_from_the_leaving_atom": 119}], "highest_filled_eV": -10.765, "lowest_empty_eV": 0.337}, "etchant_with_its_waters": {"molecules": "HF + 3 H₂O", "highest_filled_eV": -11.694}}, "mechanism": "binding first: the metal takes a new group, beside its waters or in place of one, and the bond breaks afterwards", "lowest_path_found": [{"point": "the reactants' complex", "molecules": "Ga₂H₁₂NO₇⁺ + F⁻ + 2 H₂O", "free_energy_at_25_C_kJ_per_mol": {"ωB97M-V": -10.6, "PBE0-D3(BJ)": -10.7, "r²SCAN-D4": -18.4, "LC-ωPBE-D3(BJ)": -8.7, "ωB97M-V in C-PCM": -5.1}, "energy_without_thermal_terms_by_ωB97M-V_kJ_per_mol": -85.6, "centre": "Ga6", "centre's_charge": 1.33, "centre's_neighbours": [{"atoms": "Ga6–N5", "group": "NH₂(Ga), which leaves", "length_ang": 1.989, "bond_order": 0.5, "charge": -0.95, "hydrogen_bonds_accepted": 0}, {"atoms": "Ga6–O7", "group": "OH", "length_ang": 1.875, "bond_order": 0.6, "charge": -0.88, "hydrogen_bonds_accepted": 1, "angle_from_the_leaving_atom": 111}, {"atoms": "Ga6–O8", "group": "OH", "length_ang": 1.845, "bond_order": 0.71, "charge": -0.93, "hydrogen_bonds_accepted": 0, "angle_from_the_leaving_atom": 121}, {"atoms": "Ga6–O9", "group": "OH₂", "length_ang": 2.107, "bond_order": 0.34, "charge": -0.71, "hydrogen_bonds_accepted": 0, "angle_from_the_leaving_atom": 92}, {"atoms": "Ga6–O11", "group": "OH₂", "length_ang": 2.084, "bond_order": 0.35, "charge": -0.71, "hydrogen_bonds_accepted": 0, "angle_from_the_leaving_atom": 92}]}, {"point": "saddle 1", "what": "Between the two ends of its descents, Ga6–F10 forms.", "unstable_mode_per_cm": "97i", "that_mode_mostly_changes": ["Ga6–F10"], "free_energy_at_25_C_kJ_per_mol": {"ωB97M-V": -2.2, "PBE0-D3(BJ)": 3.5, "r²SCAN-D4": -11.2, "LC-ωPBE-D3(BJ)": 4.1, "ωB97M-V in C-PCM": -5.8}, "energy_without_thermal_terms_by_ωB97M-V_kJ_per_mol": -80.0, "centre": "Ga6", "centre's_charge": 1.34, "centre's_neighbours": [{"atoms": "Ga6–N5", "group": "NH₂(Ga), which leaves", "length_ang": 1.963, "bond_order": 0.54, "charge": -0.95, "hydrogen_bonds_accepted": 0}, {"atoms": "Ga6–O7", "group": "OH₂", "length_ang": 1.962, "bond_order": 0.44, "charge": -0.73, "hydrogen_bonds_accepted": 0, "angle_from_the_leaving_atom": 108}, {"atoms": "Ga6–O8", "group": "OH", "length_ang": 1.879, "bond_order": 0.61, "charge": -0.89, "hydrogen_bonds_accepted": 1, "angle_from_the_leaving_atom": 99}, {"atoms": "Ga6–O9", "group": "OH", "length_ang": 1.835, "bond_order": 0.73, "charge": -0.93, "hydrogen_bonds_accepted": 0, "angle_from_the_leaving_atom": 126}, {"atoms": "Ga6–F10", "group": "F", "length_ang": 2.506, "bond_order": 0.16, "charge": -0.65, "hydrogen_bonds_accepted": 2, "angle_from_the_leaving_atom": 79}]}, {"point": "intermediate 1", "what": "an intermediate with the bond whole, and a new group other than water on the metal", "molecules": "Ga₂H₁₀NO₆F + 3 H₂O", "free_energy_at_25_C_kJ_per_mol": {"ωB97M-V": -29.1, "PBE0-D3(BJ)": -23.1, "r²SCAN-D4": -34.0, "LC-ωPBE-D3(BJ)": -22.4, "ωB97M-V in C-PCM": -24.7}, "energy_without_thermal_terms_by_ωB97M-V_kJ_per_mol": -106.6, "centre": "Ga6", "centre's_charge": 1.36, "centre's_neighbours": [{"atoms": "Ga6–N5", "group": "NH₂(Ga), which leaves", "length_ang": 1.971, "bond_order": 0.53, "charge": -0.95, "hydrogen_bonds_accepted": 0}, {"atoms": "Ga6–O7", "group": "OH", "length_ang": 1.842, "bond_order": 0.71, "charge": -0.93, "hydrogen_bonds_accepted": 0, "angle_from_the_leaving_atom": 125}, {"atoms": "Ga6–O8", "group": "OH₂", "length_ang": 2.145, "bond_order": 0.31, "charge": -0.71, "hydrogen_bonds_accepted": 0, "angle_from_the_leaving_atom": 84}, {"atoms": "Ga6–O9", "group": "OH₂", "length_ang": 1.949, "bond_order": 0.46, "charge": -0.71, "hydrogen_bonds_accepted": 0, "angle_from_the_leaving_atom": 116}, {"atoms": "Ga6–F10", "group": "F", "length_ang": 1.906, "bond_order": 0.46, "charge": -0.65, "hydrogen_bonds_accepted": 1, "angle_from_the_leaving_atom": 94}]}, {"point": "saddle 2", "what": "Between the two ends of its descents, Ga6–N5 breaks.", "unstable_mode_per_cm": "98i", "that_mode_mostly_changes": ["N5–Ga6"], "free_energy_at_25_C_kJ_per_mol": {"ωB97M-V": 24.0, "PBE0-D3(BJ)": 22.3, "r²SCAN-D4": 17.4, "LC-ωPBE-D3(BJ)": 29.8, "ωB97M-V in C-PCM": 11.4}, "energy_without_thermal_terms_by_ωB97M-V_kJ_per_mol": -39.8, "centre": "Ga6", "centre's_charge": 1.37, "centre's_neighbours": [{"atoms": "Ga6–N5", "group": "NH₂(Ga), which leaves", "length_ang": 2.994, "bond_order": 0.1, "charge": -0.98, "hydrogen_bonds_accepted": 0}, {"atoms": "Ga6–O7", "group": "OH", "length_ang": 1.876, "bond_order": 0.58, "charge": -0.87, "hydrogen_bonds_accepted": 1, "angle_from_the_leaving_atom": 78}, {"atoms": "Ga6–O8", "group": "OH", "length_ang": 1.841, "bond_order": 0.68, "charge": -0.95, "hydrogen_bonds_accepted": 0, "angle_from_the_leaving_atom": 74}, {"atoms": "Ga6–O9", "group": "OH", "length_ang": 1.877, "bond_order": 0.58, "charge": -0.87, "hydrogen_bonds_accepted": 1, "angle_from_the_leaving_atom": 81}, {"atoms": "Ga6–F10", "group": "F", "length_ang": 1.854, "bond_order": 0.53, "charge": -0.66, "hydrogen_bonds_accepted": 0, "angle_from_the_leaving_atom": 175}]}, {"point": "the products' complex", "molecules": "GaH₇NO₃⁺ + GaH₃O₃F⁻ + 3 H₂O", "free_energy_at_25_C_kJ_per_mol": {"ωB97M-V": -39.5, "PBE0-D3(BJ)": -44.6, "r²SCAN-D4": -47.1, "LC-ωPBE-D3(BJ)": -38.4, "ωB97M-V in C-PCM": -45.5}, "energy_without_thermal_terms_by_ωB97M-V_kJ_per_mol": -109.7, "centre": "Ga6", "centre's_charge": 1.4, "centre's_neighbours": [{"atoms": "Ga6–N5", "group": "NH₃(Ga), which leaves", "length_ang": 3.688, "bond_order": 0, "charge": -0.8, "hydrogen_bonds_accepted": 0}, {"atoms": "Ga6–O7", "group": "OH", "length_ang": 1.863, "bond_order": 0.6, "charge": -0.87, "hydrogen_bonds_accepted": 2}, {"atoms": "Ga6–O8", "group": "OH", "length_ang": 1.852, "bond_order": 0.65, "charge": -0.9, "hydrogen_bonds_accepted": 1}, {"atoms": "Ga6–O9", "group": "OH", "length_ang": 1.857, "bond_order": 0.62, "charge": -0.87, "hydrogen_bonds_accepted": 1}, {"atoms": "Ga6–F10", "group": "F", "length_ang": 1.835, "bond_order": 0.56, "charge": -0.65, "hydrogen_bonds_accepted": 0}]}], "barrier": {"at_25_C_kJ_per_mol": {"ωB97M-V": 53.2, "PBE0-D3(BJ)": 45.4, "r²SCAN-D4": 51.4, "LC-ωPBE-D3(BJ)": 52.2, "ωB97M-V in C-PCM": 36.1}, "range_over_the_methods_kJ_per_mol": 17.1, "that_range_as_percent_of_ωB97M-V's_barrier": 32, "by_ωB97M-V_it_runs": "from intermediate 1 to saddle 2", "its_parts_by_ωB97M-V_kJ_per_mol": {"energy_in_a_vacuum": 80.6, "the_continuum": -13.8, "zero_point_energy": -12.1, "thermal_enthalpy": -0.3, "minus_T_times_entropy": -1.2}, "the_same_rise_by_the_structures'_B3LYP-D4_kJ_per_mol": 48.5}, "rates": [{"celsius": 25, "barrier_by_ωB97M-V_kJ_per_mol": 53.2, "log10_of_the_rate_per_second_with_1_mol_per_L_of_etchant": {"ωB97M-V": 3.5, "PBE0-D3(BJ)": 4.8, "r²SCAN-D4": 3.8, "LC-ωPBE-D3(BJ)": 3.7, "ωB97M-V in C-PCM": 6.5}}, {"celsius": 80, "barrier_by_ωB97M-V_kJ_per_mol": 53.2, "log10_of_the_rate_per_second_with_1_mol_per_L_of_etchant": {"ωB97M-V": 5.0, "PBE0-D3(BJ)": 6.1, "r²SCAN-D4": 5.3, "LC-ωPBE-D3(BJ)": 5.1, "ωB97M-V in C-PCM": 7.5}}], "net_reaction": {"about": "That bond's reaction with the neutral reagent, between separate molecules in the continuum with no explicit water, each at 1 mol/L but for water, which is pure. The form of [OH][Ga]([OH])(<-[OH2])[NH][Ga]([OH])([OH])<-[OH2] that is used has NH₂(Ga)(Ga) and OH(Ga) in place of the named form's NH(Ga)(Ga) and OH₂(Ga), since none was found that is clearly lower by ωB97M-V. The form of [NH2][Ga]([OH])([OH])<-[OH2] that is used has NH₃(Ga) and OH(Ga) in place of the named form's NH₂(Ga) and OH₂(Ga), since none was found that is clearly lower by ωB97M-V. Against eight measured equilibria, ωB97M-V's net reactions are 28 kJ/mol (109%) too favourable for the four in which HF replaces a borate's OH, and 6 (47%) off on average for the rest. Against the NBS tables (Wagman et al., J. Phys. Chem. Ref. Data 11, Suppl. 2, 1982), ωB97M-V in SMD hydrates a lone HF 14 kJ/mol (43%) too weakly, and a water 4 kJ/mol (16%) too strongly, which by itself makes the side with HF too high.", "smiles": "F + [OH][Ga]([OH])(<-[OH2])[NH][Ga]([OH])([OH])<-[OH2] >> [NH2][Ga]([OH])([OH])<-[OH2] + [OH][Ga]([OH])(<-[OH2])[F]", "free_energy_at_25_C_kJ_per_mol": {"ωB97M-V": -54.0, "PBE0-D3(BJ)": -46.7, "r²SCAN-D4": -50.9, "LC-ωPBE-D3(BJ)": -52.5, "CCSD(T)": -53.6, "ωB97M-V in C-PCM": -43.9}, "energy_without_thermal_terms_by_ωB97M-V_kJ_per_mol": -31.6}, "starts_in_the_search": 10553, "series": ["M(OH)₂(H₂O)–NHM(OH)₂(H₂O), in which what changes is the element M", "Ga(OH)₂(H₂O)–NHGa(OH)₂(H₂O) with each etchant"], "structures_ang": {"the separate cluster": ["O -0.517 -1.581 -1.218", "Ga 0.485 -1.435 0.378", "O -0.716 -1.233 1.777", "O 1.844 -2.663 0.526", "N 1.234 0.393 0.251", "Ga -0.198 1.701 -0.057", "O -0.881 0.864 -1.710", "O -1.450 1.530 1.270", "O 0.253 3.384 -0.599", "H -0.039 -2.058 -1.913", "H -1.351 -1.961 1.838", "H 1.505 -3.556 0.693", "H -1.798 1.090 -1.943", "H 1.934 0.441 -0.496", "H -0.809 -0.175 -1.631", "H -1.407 0.604 1.590", "H 0.181 4.025 0.124", "H 1.729 0.631 1.117"], "the reactants' complex": ["O 1.701 2.607 0.562", "Ga 0.469 1.277 0.861", "O -0.761 1.533 2.209", "O 1.407 -0.377 1.269", "N -0.491 0.866 -0.788", "Ga -0.875 -1.060 -1.103", "O -0.301 -2.095 0.351", "O -1.593 -1.633 -2.703", "O -2.789 -0.893 -0.239", "F 3.034 -0.869 -0.526", "O 1.005 -1.371 -1.946", "O -2.685 -0.295 2.306", "O 3.391 1.643 -1.411", "H 2.163 2.874 1.372", "H -0.351 1.762 3.056", "H 2.164 -0.555 0.590", "H 0.755 -1.136 1.075", "H -1.371 1.392 -0.797", "H -1.024 -2.311 0.958", "H -2.560 -1.659 -2.667", "H -2.783 -0.657 0.745", "H -3.383 -0.260 -0.674", "H 0.058 1.226 -1.576", "H 1.835 -1.172 -1.397", "H 1.127 -0.931 -2.802", "H -1.940 0.372 2.342", "H -2.372 -1.060 2.811", "H 3.336 0.696 -1.147", "H 2.832 2.085 -0.732"], "saddle 1": ["O 1.930 3.130 -0.145", "Ga 1.081 1.508 0.083", "O 0.649 2.095 2.037", "O 1.879 -0.064 0.740", "N -0.832 1.212 -0.352", "Ga -1.471 -0.642 -0.267", "O 0.059 -1.779 0.196", "O -2.331 -0.581 1.403", "O -2.686 -1.429 -1.394", "F -0.312 -0.648 -2.489", "O 1.526 0.890 -1.870", "O 0.757 -2.954 -2.087", "O -0.759 0.313 3.315", "H 2.239 3.223 -1.057", "H 0.096 1.426 2.559", "H -2.774 -1.414 1.620", "H 0.821 0.223 -2.198", "H -1.407 1.767 0.289", "H 0.367 -2.341 -0.573", "H 0.853 -1.183 0.466", "H -1.020 1.580 -1.290", "H -2.276 -1.440 -2.273", "H 0.338 -2.117 -2.434", "H 2.387 0.449 -1.941", "H 2.058 -0.010 1.690", "H 0.166 -3.673 -2.357", "H -1.363 -0.084 2.615", "H -0.181 -0.412 3.598", "H 0.206 2.955 2.116"], "intermediate 1": ["O -1.935 2.699 -1.593", "Ga -0.973 1.258 -0.964", "O -1.922 -0.347 -0.965", "O 0.637 1.192 -1.924", "N -0.348 1.434 0.896", "Ga 1.035 0.180 1.525", "O 2.295 0.555 2.816", "O 2.306 1.228 0.153", "O 1.333 -1.407 0.433", "F -0.179 -0.826 2.598", "O 2.041 -1.077 -2.082", "O -0.834 -2.677 -0.235", "O -2.769 -0.769 1.712", "H -2.838 2.706 -1.241", "H -2.549 -0.411 -1.700", "H 3.161 0.802 -0.017", "H 0.667 1.817 -2.664", "H 0.012 2.388 1.009", "H 2.033 0.157 3.659", "H 1.845 1.303 -0.730", "H -1.157 1.364 1.520", "H 1.694 -1.276 -0.500", "H -1.383 -2.997 0.497", "H 1.471 -0.269 -2.192", "H 1.612 -1.772 -2.604", "H -1.285 -1.844 -0.550", "H 0.498 -1.964 0.294", "H -1.866 -0.834 2.092", "H -2.602 -0.613 0.758"], "saddle 2": ["O -1.090 -1.123 0.453", "Ga 0.696 -0.588 0.950", "O 1.716 -2.097 0.677", "O 1.181 0.682 -0.426", "N 0.477 0.483 2.464", "Ga -1.582 2.419 1.476", "O -2.494 0.784 1.357", "O -1.102 2.990 3.158", "O -0.298 2.652 0.126", "F -2.889 3.647 1.006", "O 1.024 -0.516 -2.787", "O 2.490 -2.546 -1.859", "O -1.468 -1.396 -2.129", "H -1.246 -1.266 -0.534", "H 2.461 -2.147 1.295", "H 1.112 0.342 -1.364", "H 0.580 1.518 -0.302", "H 1.355 0.914 2.762", "H -1.739 -0.381 0.771", "H -0.433 2.365 3.479", "H 0.118 -0.039 3.266", "H -0.683 3.099 -0.643", "H 1.347 -0.130 -3.615", "H -3.357 0.897 0.931", "H 1.616 -1.293 -2.576", "H 2.222 -2.428 -0.906", "H 2.168 -3.425 -2.108", "H -1.579 -2.315 -2.417", "H -0.603 -1.103 -2.506"], "the products' complex": ["O -1.746 0.996 0.293", "Ga -1.919 -0.926 0.289", "O -3.563 -1.373 -0.377", "O -1.596 -1.520 1.998", "N -0.416 -1.535 -0.833", "Ga 1.759 1.434 -0.598", "O 0.728 0.842 -2.033", "O 3.202 0.288 -0.409", "O 0.647 1.561 0.884", "F 2.340 3.138 -0.952", "O 2.057 -1.971 0.687", "O 0.799 -0.546 2.720", "O -1.740 1.819 -2.193", "H -1.869 1.379 -0.632", "H -3.718 -0.971 -1.245", "H 3.877 0.640 0.190", "H -2.340 -1.348 2.596", "H -0.681 -2.321 -1.434", "H 1.249 0.736 -2.843", "H 0.408 -1.825 -0.268", "H 0.841 0.884 1.571", "H -0.777 1.275 0.564", "H -0.080 -0.760 -1.439", "H 1.698 -1.575 1.511", "H 2.537 -1.216 0.268", "H 0.940 -0.511 3.677", "H -0.122 -0.899 2.581", "H -1.729 2.780 -2.319", "H -0.786 1.528 -2.251"]}, "run_times": ["search by a learned potential (OrbMol-v2) plus a model of solvation (29 atoms): 736 s on 32 vCPUs (AMD EPYC).", "convergence of saddles, with the descents to their ends, by B3LYP-D4 in C-PCM water, in PySCF, 3 runs (29 atoms): 770 to 866 s each on 16 vCPUs (AMD EPYC, Intel Xeon).", "relaxation of the lowest candidates by B3LYP-D4 in C-PCM water, in PySCF, 4 runs (29 atoms): 163 to 517 s each on 16 vCPUs (AMD EPYC).", "search by a learned potential (OrbMol-v2) plus a model of solvation, 10 runs (11 to 29 atoms): 32 to 1,121 s each on 16 vCPUs (AMD EPYC, Intel Xeon).", "vibrations by B3LYP-D4 in C-PCM water, in PySCF, 5 runs (29 atoms): 641 to 909 s each on 32 vCPUs (AMD EPYC, Intel Xeon).", "def2-TZVPD single points in PySCF, in four functionals in SMD water, and in ωB97M-V also in C-PCM and a vacuum, 7 runs (29 atoms): 658 to 1,034 s each on 8 vCPUs (AMD EPYC, Intel Xeon).", "relaxation of the lowest candidates by B3LYP-D4 in C-PCM water, in PySCF (18 atoms): 242 s on 8 vCPUs (Intel Xeon).", "vibrations by B3LYP-D4 in C-PCM water, in PySCF (18 atoms): 504 s on 16 vCPUs (AMD EPYC).", "relaxation of the lowest candidates by B3LYP-D4 in C-PCM water, in PySCF, 8 runs (2 to 11 atoms): 12 to 157 s each on 4 vCPUs (AMD EPYC, Intel Xeon).", "vibrations by B3LYP-D4 in C-PCM water, in PySCF, 5 runs (2 to 11 atoms): 7 to 186 s each on 4 vCPUs (AMD EPYC, Intel Xeon).", "def2-TZVPD single points in PySCF, in four functionals in SMD water, and in ωB97M-V also in C-PCM and a vacuum, 6 runs (2 to 18 atoms): 11 to 418 s each on 4 vCPUs (AMD EPYC, Intel Xeon).", "search by a learned potential (OrbMol-v2) plus a model of solvation, 2 runs (2 to 9 atoms): 11 to 130 s each on 4 vCPUs (AMD EPYC)."]}